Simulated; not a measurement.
{"material": "amorphous SiO₂/largely crystalline HfO₂ with an oxide layer of 50% In and 50% Sr", "family": "dipole layers between amorphous silica and largely crystalline hafnia", "design": {"dopant": "Sr", "codopant": "In", "share": 50}, "added_cations_1e14_per_cm2": {"In": 3.63, "Sr": 3.63}, "method": "Learned potentials made this structure. NEP89 quenched the two films, and PET-MAD relaxed them, and then, with every mass set to 25 u, melted the middle of the stack at 5000 K, held it at 3200 K for 4.5 ps, cooled it to 1400 K in 9 ps and then to 100 K, and relaxed it. r²SCAN at 500 eV (PAW, Γ point, dipole correction) then relaxed it for up to 12 steps, towards 0.12 eV/Å. Atoms tagged 0 stayed where the potentials put them, and those tagged 2 moved as one body. The undoped stacks' and crystalline oxides' values were calculated beforehand in the DFT code, with the same PAW files. A threshold shift is the vacuum step of a blank, which is the same stack with a layer of HfO₂, less this stack's.", "check_against_measurements": "This method missed its check: for six elements, differences between mean shifts were 0.32 V off, where 0.25 was allowed and predicting no change gives 0.44. That supports a large change's direction, and not its size. The other quantities are unchecked. No measured shift was compared for In. Measured with Sr alone, in other stacks: the most negative of five caps of unknown dose (Kirsch et al., Applied Physics Letters, 2008), whose shifts were 0.25 to 0.6 V in size (Sivasubramani et al., VLSI Symposium 2007).", "limits": "There is no silicon channel, gate metal or fixed charge, and the layer was put at the interface by hand. The potentials have no explicit long-range electrostatics. PET-MAD's energies favour large dipoles more than r²SCAN's do, so it probably exaggerates differences between layers. The slab's free faces can set its gap. The melt's height is fixed by an assumed volume for each oxide, which the added thickness mostly repeats.", "note": "This is one small glass. Its step scatters from glass to glass by 0.6 to 1.2 V, depending on the layer, so only the mean of many is a prediction. A state's shares are as the DFT code divides it among the atoms, and another division would give other shares.", "zero_of_the_shifts": "The blank only adds HfO₂ to HfO₂, which should shift nothing, yet its vacuum step lies 0.26 ± 0.05 V from that of the stack with no layer, for an unknown cause. So the zero of these shifts is unsure by about that much, and those from the blank were mostly more negative than the measured ones.", "threshold_shift_of_all_cells_V": {"mean": -0.814, "standard_error": 0.07, "cells": 127, "mean_from_the_stack_with_no_layer": -0.549}, "r2SCAN": {"vacuum_step_hafnia_less_silica_eV": -0.289, "slab_gap_eV": 2.602, "highest_filled_state_shares": {"O": 0.96, "Si": 0.0, "Hf": 0.04, "In": 0.0, "Sr": 0.0}, "lowest_empty_state_shares": {"O": 0.57, "Si": 0.03, "Hf": 0.07, "In": 0.29, "Sr": 0.05}, "threshold_shift_V": -1.356, "largest_force_left_eV_per_angstrom": 0.057, "dopants": {"In": {"effective_coordination_number": 4.1, "oxygen_bond_angstrom": 2.07, "share_of_its_oxygens_on_Si": 0.29, "share_of_its_oxygens_on_Hf": 0.64}, "Sr": {"effective_coordination_number": 5.12, "oxygen_bond_angstrom": 2.521, "share_of_its_oxygens_on_Si": 0.35, "share_of_its_oxygens_on_Hf": 0.65}}, "Si_O_Si_bridges": 43, "oxygens_on_one_Si": 10, "O_O_bonds": 0}, "structure_from_the_learned_potentials": {"cell_angstrom": [10.5, 10.5, 29.0], "elements": "O Si Si O O Si Si O O Si O O Si O O O O O Si O O O O O O O O O Si O O Si O O O Si Si O O O Si O O O Si O O Si O O Si Si Si O Si O O O O Si O O Si Si Si O Si Si O O O O O O Hf O Hf Hf O O O O Hf Hf O Hf O O O O O O Hf Hf O O Hf Hf O O Hf O O Hf Hf O O O O Hf Hf O O Hf O O Hf O O O O O Hf O O Hf O Hf O Hf O O O O Hf O O O Hf O O O O Hf In O In O Sr O O O Sr Sr O In O Sr In O O O", "tags": "011101000001011010001111010101010000000011110111101000111001010111011001112211222121221112221211221122122221111211211122121212111222221211221121111111111111111111", "positions_angstrom": [[0.079, 10.281, 7.623], [7.108, 3.068, 11.652], [7.121, 5.655, 10.566], [0.919, 3.649, 9.785], [1.404, 2.57, 7.419], [6.498, 3.224, 8.997], [5.028, 10.358, 6.987], [2.867, 2.865, 5.309], [10.083, 4.404, 7.643], [9.795, 4.608, 6.031], [2.537, 8.238, 8.391], [7.422, 2.516, 10.133], [1.362, 2.436, 5.798], [9.069, 8.98, 11.508], [4.955, 0.329, 11.233], [9.0, 10.304, 5.464], [8.201, 6.831, 10.315], [5.268, 10.115, 8.566], [1.043, 3.939, 8.219], [8.203, 4.44, 5.68], [8.697, 9.068, 8.927], [5.785, 6.28, 11.158], [0.369, 2.654, 12.209], [0.767, 9.093, 10.067], [4.459, 1.349, 6.684], [3.961, 5.96, 18.16], [0.972, 0.906, 5.407], [4.243, 8.404, 10.507], [0.024, 10.211, 5.985], [1.224, 5.019, 12.053], [4.045, 9.175, 6.454], [4.304, 3.61, 10.553], [6.815, 3.069, 7.463], [0.403, 8.743, 5.464], [2.076, 5.134, 7.824], [9.358, 0.05, 8.675], [3.682, 5.298, 8.046], [0.218, 3.483, 5.271], [10.279, 6.094, 5.581], [7.656, 1.917, 5.344], [4.698, 7.338, 11.666], [3.336, 6.529, 12.114], [0.958, 7.53, 12.607], [2.949, 3.133, 11.327], [0.621, 7.326, 6.204], [3.916, 5.002, 9.686], [5.489, 3.51, 11.728], [5.227, 9.678, 10.128], [6.663, 9.022, 10.512], [2.228, 7.192, 5.994], [2.842, 7.256, 18.205], [4.264, 2.882, 6.155], [7.805, 0.562, 6.209], [8.265, 0.832, 7.754], [10.329, 9.942, 11.091], [5.003, 2.693, 9.407], [6.723, 4.837, 9.242], [6.435, 10.212, 6.205], [4.238, 3.925, 7.412], [1.759, 6.508, 11.671], [4.31, 6.599, 7.292], [1.392, 6.65, 10.106], [3.308, 7.849, 7.003], [1.344, 3.534, 11.337], [1.136, 7.87, 9.062], [9.78, 0.652, 10.108], [7.058, 3.302, 5.892], [8.127, 8.454, 10.297], [5.319, 8.031, 12.959], [5.545, 3.432, 5.275], [0.199, 7.421, 7.789], [7.762, 2.105, 12.724], [6.813, 7.847, 19.318], [7.455, 2.746, 19.013], [4.226, 3.939, 22.203], [0.345, 3.942, 23.678], [5.256, 9.254, 19.461], [4.148, 9.397, 16.283], [5.642, 5.694, 21.721], [3.112, 5.688, 21.915], [2.786, 0.437, 23.726], [8.526, 6.983, 15.379], [6.89, 2.188, 23.304], [0.25, 5.775, 19.568], [8.364, 5.689, 21.916], [6.891, 9.187, 23.304], [6.716, 5.448, 17.939], [4.761, 2.479, 17.882], [1.799, 7.022, 19.375], [8.036, 7.437, 23.728], [5.595, 3.942, 23.676], [5.639, 2.192, 21.718], [3.337, 4.012, 18.255], [1.641, 9.186, 23.305], [10.079, 5.925, 17.696], [9.636, 4.044, 20.088], [1.641, 5.688, 23.306], [4.228, 7.439, 22.205], [9.502, 7.475, 20.041], [8.82, 9.61, 17.511], [1.641, 2.188, 23.304], [0.345, 0.441, 23.677], [2.409, 0.145, 16.625], [9.478, 3.939, 22.204], [9.477, 7.44, 22.204], [0.344, 7.443, 23.68], [0.39, 2.192, 21.72], [9.048, 0.43, 15.029], [10.276, 1.793, 17.72], [10.428, 7.158, 16.183], [5.686, 5.984, 19.597], [3.113, 9.188, 21.916], [9.341, 3.607, 14.539], [9.629, 1.95, 13.688], [8.036, 0.437, 23.726], [5.732, 9.891, 17.437], [0.383, 0.357, 16.367], [3.295, 9.849, 14.209], [2.786, 7.435, 23.728], [3.112, 2.19, 21.915], [9.461, 0.342, 20.088], [8.363, 9.189, 21.916], [5.741, 1.903, 19.628], [2.787, 3.938, 23.729], [1.554, 4.221, 18.917], [9.477, 0.439, 22.203], [3.665, 8.672, 18.186], [7.417, 0.09, 16.211], [7.37, 1.91, 16.512], [4.226, 0.439, 22.203], [5.594, 0.443, 23.677], [0.392, 5.693, 21.721], [8.363, 2.19, 21.914], [5.594, 7.442, 23.679], [8.456, 9.14, 19.444], [0.391, 9.192, 21.72], [6.866, 0.097, 19.64], [2.807, 3.88, 16.353], [6.892, 5.688, 23.305], [5.642, 9.192, 21.721], [4.46, 7.434, 20.159], [4.334, 0.481, 20.059], [8.037, 3.938, 23.728], [9.322, 2.207, 19.395], [6.648, 6.498, 16.028], [0.458, 0.021, 12.436], [5.112, 10.039, 13.107], [7.794, 4.618, 11.661], [3.305, 1.889, 15.177], [2.111, 7.284, 16.755], [5.668, 0.034, 15.009], [0.683, 5.901, 14.984], [0.326, 3.87, 16.436], [3.339, 5.9, 15.065], [0.421, 9.014, 15.433], [1.437, 9.217, 13.665], [0.861, 1.668, 14.978], [9.464, 5.65, 13.326], [6.438, 3.589, 16.982], [5.68, 4.745, 15.438], [4.744, 4.031, 19.951], [4.928, 7.652, 15.798]]}, "structure_after_r2SCAN": {"cell_angstrom": [10.5, 10.5, 29.0], "elements": "O Si Si O O Si Si O O Si O O Si O O O O O Si O O O O O O O O O Si O O Si O O O Si Si O O O Si O O O Si O O Si O O Si Si Si O Si O O O O Si O O Si Si Si O Si Si O O O O O O Hf O Hf Hf O O O O Hf Hf O Hf O O O O O O Hf Hf O O Hf Hf O O Hf O O Hf Hf O O O O Hf Hf O O Hf O O Hf O O O O O Hf O O Hf O Hf O Hf O O O O Hf O O O Hf O O O O Hf In O In O Sr O O O Sr Sr O In O Sr In O O O", "tags": "011101000001011010001111010101010000000011110111101000111001010111011001112211222121221112221211221122122221111211211122121212111222221211221121111111111111111111", "positions_angstrom": [[0.079, 10.281, 7.623], [7.123, 3.207, 11.664], [7.132, 5.742, 10.552], [0.939, 3.697, 9.788], [1.404, 2.57, 7.419], [6.503, 3.293, 9.003], [5.028, 10.358, 6.987], [2.867, 2.865, 5.309], [10.083, 4.404, 7.643], [9.795, 4.608, 6.031], [2.537, 8.238, 8.391], [7.428, 2.617, 10.154], [1.362, 2.436, 5.798], [9.116, 9.041, 11.527], [4.928, 0.383, 11.228], [9.0, 10.304, 5.464], [8.214, 6.917, 10.324], [5.268, 10.115, 8.566], [1.043, 3.939, 8.219], [8.203, 4.44, 5.68], [8.676, 9.088, 8.925], [5.832, 6.392, 11.197], [0.36, 2.75, 12.186], [0.751, 9.139, 10.007], [4.459, 1.349, 6.684], [3.994, 6.578, 18.164], [0.972, 0.906, 5.407], [4.27, 8.44, 10.476], [0.024, 10.211, 5.985], [1.175, 5.138, 12.079], [4.045, 9.175, 6.454], [4.309, 3.695, 10.573], [6.815, 3.069, 7.463], [0.403, 8.743, 5.464], [2.076, 5.134, 7.824], [9.358, 0.05, 8.675], [3.682, 5.298, 8.046], [0.218, 3.483, 5.271], [10.279, 6.094, 5.581], [7.656, 1.917, 5.344], [4.683, 7.401, 11.665], [3.359, 6.516, 12.049], [1.089, 7.739, 12.56], [2.949, 3.276, 11.37], [0.621, 7.326, 6.204], [3.94, 5.063, 9.674], [5.498, 3.633, 11.734], [5.235, 9.734, 10.143], [6.685, 9.122, 10.576], [2.228, 7.192, 5.994], [2.871, 7.86, 18.175], [4.264, 2.882, 6.155], [7.805, 0.562, 6.209], [8.265, 0.832, 7.754], [10.385, 10.006, 11.082], [5.01, 2.762, 9.435], [6.723, 4.916, 9.227], [6.435, 10.212, 6.205], [4.238, 3.925, 7.412], [1.773, 6.597, 11.677], [4.31, 6.599, 7.292], [1.374, 6.689, 10.113], [3.308, 7.849, 7.003], [1.332, 3.66, 11.353], [1.129, 7.891, 9.057], [9.771, 0.68, 10.092], [7.058, 3.302, 5.892], [8.14, 8.536, 10.328], [5.151, 8.12, 13.014], [5.545, 3.432, 5.275], [0.199, 7.421, 7.789], [7.756, 2.297, 12.782], [6.813, 8.505, 19.299], [7.57, 3.271, 18.919], [4.244, 4.622, 22.204], [0.362, 4.625, 23.678], [5.252, 9.916, 19.474], [4.191, 9.97, 16.29], [5.659, 6.377, 21.721], [3.13, 6.372, 21.916], [2.804, 1.12, 23.727], [8.566, 7.572, 15.353], [6.908, 2.871, 23.304], [0.251, 6.424, 19.568], [8.381, 6.372, 21.916], [6.908, 9.87, 23.304], [6.769, 6.038, 18.003], [4.841, 3.122, 17.917], [1.803, 7.659, 19.329], [8.053, 8.12, 23.728], [5.613, 4.625, 23.676], [5.657, 2.875, 21.719], [3.38, 4.626, 18.264], [1.659, 9.869, 23.306], [10.103, 6.496, 17.68], [9.641, 4.721, 20.09], [1.658, 6.371, 23.307], [4.245, 8.122, 22.205], [9.522, 8.126, 20.031], [8.817, 10.212, 17.535], [1.658, 2.871, 23.304], [0.363, 1.124, 23.678], [2.47, 0.741, 16.557], [9.496, 4.622, 22.204], [9.495, 8.123, 22.204], [0.362, 8.126, 23.68], [0.408, 2.876, 21.721], [9.126, 0.95, 15.101], [10.357, 2.396, 17.691], [10.452, 7.722, 16.177], [5.697, 6.647, 19.614], [3.131, 9.871, 21.916], [9.353, 4.144, 14.47], [9.61, 2.427, 13.752], [8.054, 1.12, 23.727], [5.725, 10.595, 17.448], [0.435, 0.932, 16.357], [3.346, 10.163, 14.228], [2.803, 8.118, 23.729], [3.13, 2.873, 21.915], [9.474, 1.014, 20.086], [8.38, 9.872, 21.916], [5.811, 2.545, 19.648], [2.804, 4.621, 23.73], [1.586, 4.84, 18.896], [9.494, 1.122, 22.203], [3.68, 9.284, 18.174], [7.413, 0.657, 16.209], [7.303, 2.5, 16.3], [4.244, 1.122, 22.203], [5.612, 1.126, 23.677], [0.409, 6.376, 21.722], [8.38, 2.873, 21.914], [5.612, 8.125, 23.68], [8.459, 9.799, 19.468], [0.409, 9.875, 21.72], [6.882, 0.723, 19.672], [2.895, 4.456, 16.337], [6.909, 6.371, 23.306], [5.659, 9.875, 21.721], [4.465, 8.098, 20.16], [4.368, 1.167, 20.053], [8.054, 4.621, 23.729], [9.459, 2.859, 19.385], [6.741, 7.102, 16.139], [0.599, 0.11, 12.349], [5.141, 10.166, 13.134], [7.824, 4.734, 11.644], [3.316, 2.461, 15.098], [2.18, 7.846, 16.705], [5.767, 0.407, 14.921], [0.663, 6.482, 14.944], [0.408, 4.457, 16.376], [3.557, 6.468, 15.057], [0.465, 9.564, 15.441], [1.524, 9.424, 13.698], [0.886, 2.259, 14.977], [9.38, 6.204, 13.328], [6.51, 4.177, 17.008], [5.811, 5.368, 15.454], [4.774, 4.692, 19.959], [5.038, 8.237, 15.883]]}, "run_times": ["melt and quench of 2 cells with the learned potential PET-MAD, 64 runs (162 atoms): 3,182 to 5,678 s each on 4 vCPUs (AMD EPYC, Intel Xeon).", "r²SCAN relaxation, 128 runs (162 atoms): 132 to 921 s each on 16 vCPUs (AMD EPYC, Intel Xeon).", "HSE06 single point, 4 runs (162 atoms): 503 to 770 s each on 16 vCPUs (AMD EPYC)."]}